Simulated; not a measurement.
{"formula": "MgNb2O6", "space_group": "C2/m", "property": "phonon spectrum", "method": {"name": "harmonic phonons by finite displacements in r²SCAN", "program": "Our DFT code for the forces and phonopy 4.13 for the interpolation, with our own scripts for the force constants and sums", "known_error": "In our tests of r²SCAN, 11 of 136 crystals with a measured structure had an imaginary mode, and in 7 crystals whose lowest mode was at 20i to 73i cm⁻¹, VASP's lay within 9 cm⁻¹ of it."}, "notes": ["The force constants are from frozen waves at 12 distinct wavevectors, on a superlattice that is at least 13 Å across.", "The LO–TO splitting is from Born charges and ε∞ found by perturbation theory in our DFT code with r²SCAN.", "The optical frequencies at Γ are without the shift of the longitudinal modes.", "The zone's boundary is listed only where a wave doubles the cell.", "The dispersion's lines are in the reciprocal axes of the conventional cell, and run from Γ up to the wave that doubles the primitive cell. A point with * is interpolated, which is least sure for the lowest branches, and can make a real mode imaginary. At ζ = 0 the longitudinal modes have their shift for that direction. A mode with * that lies below the lowest calculated one may be the interpolation's own error.", "A negative frequency is an imaginary one.", "Wavevectors q are in the reciprocal axes of the conventional cell.", "The remaining notes are on the crystal's structure and ground state.", "In a wide-gap oxide of Ti, V, Nb, Ta, Mo or W, the gap in r²SCAN is typically 0 to 15% below the measured edge of absorption, by our tests."], "caution": "Some of these results are doubtful; see the notes after them.", "values": {"has_imaginary_modes": true, "most_imaginary_frequency_cm-1": -91, "most_imaginary_at": "Γ", "highest_frequency_cm-1": 909, "optical_frequencies_at_gamma_cm-1": [-91, 146, 170, 174, 198, 208, 222, 225, 252, 268, 269, 301, 323, 338, 441, 443, 492, 502, 563, 705, 726, 739, 813, 870], "highest_longitudinal_frequency_at_gamma_cm-1": 906, "frequencies_at_zone_boundary_cm-1": {"q = (0, 0, 1/2)": [-91, 53, 91, 105, 131, 148, 184, 210, 213, 214, 260, 268, 275, 284, 288, 309, 343, 399, 492, 505, 555, 563, 705, 719, 758, 881, 893], "q = (1, 0, 0)": [-90, 71, 92, 110, 141, 152, 190, 194, 202, 209, 226, 249, 257, 296, 296, 311, 400, 462, 463, 474, 499, 562, 705, 753, 782, 868, 901], "q = (1, 0, 1/2)": [-90, 78, 95, 130, 134, 167, 183, 189, 197, 221, 234, 262, 281, 285, 299, 311, 334, 375, 490, 491, 553, 562, 705, 767, 815, 850, 870], "q = (1/2, 1/2, 1/2)": [-58, 99, 115, 130, 167, 167, 187, 197, 221, 244, 252, 274, 323, 330, 346, 366, 385, 416, 424, 426, 485, 712, 732, 739, 798, 877, 892], "q = (1/2, 1/2, 0)": [-53, 63, 133, 137, 157, 167, 180, 186, 199, 243, 260, 286, 326, 339, 359, 372, 400, 415, 417, 443, 449, 702, 726, 762, 803, 882, 882]}, "dispersion_cm-1": {"(ζ, 0, 0)": {"ζ = 0": [-91, 0, 0, 0, 146, 170, 198, 208, 216, 225, 226, 268, 269, 301, 323, 334, 384, 441, 453, 492, 502, 563, 705, 739, 809, 870, 902], "ζ = 1/2*": [-101, 60, 61, 114, 148, 149, 195, 205, 208, 214, 233, 262, 262, 286, 299, 334, 400, 449, 457, 476, 500, 570, 703, 748, 800, 867, 904], "ζ = 1": [-90, 71, 92, 110, 141, 152, 190, 194, 202, 209, 226, 249, 257, 296, 296, 311, 400, 462, 463, 474, 499, 562, 705, 753, 782, 868, 901]}, "(0, ζ, 0)": {"ζ = 0": [0, 0, 0, 30, 146, 170, 174, 198, 222, 225, 252, 268, 269, 270, 317, 323, 338, 441, 443, 492, 502, 705, 726, 739, 813, 861, 870], "ζ = 1/2*": [-40, 95, 124, 133, 140, 169, 183, 195, 199, 236, 263, 295, 309, 351, 360, 364, 396, 416, 421, 441, 451, 702, 730, 749, 799, 879, 888], "ζ = 1": [-90, 71, 92, 110, 141, 152, 190, 194, 202, 209, 226, 249, 257, 296, 296, 311, 400, 462, 463, 474, 499, 562, 705, 753, 782, 868, 901]}, "(0, 0, ζ)": {"ζ = 0": [-91, 0, 0, 0, 146, 170, 198, 208, 216, 225, 229, 252, 268, 269, 301, 323, 338, 441, 468, 502, 563, 567, 705, 739, 739, 870, 898], "ζ = 1/4*": [-91, 35, 56, 72, 148, 158, 194, 204, 212, 214, 252, 267, 267, 276, 295, 317, 338, 420, 483, 502, 563, 563, 705, 725, 752, 875, 897], "ζ = 1/2": [-91, 53, 91, 105, 131, 148, 184, 210, 213, 214, 260, 268, 275, 284, 288, 309, 343, 399, 492, 505, 555, 563, 705, 719, 758, 881, 893]}}, "density_of_states": {"bin_width_cm-1": 50, "percent_of_modes": [1, 5, 7, 13, 9, 10, 9, 7, 6, 7, 1, 1, 1, 1, 6, 3, 3, 7, 0], "percent_imaginary": 3.0}, "mean_frequency_cm-1": null, "zero_point_energy_meV_per_atom": null, "vibrational_entropy_J_per_K_mol_atoms": null, "isochoric_heat_capacity_J_per_K_mol_atoms": null}, "measured": ["Measured on MgNb2O6 (Pbcn): highest zone-centre phonon 906.8 cm⁻¹ (powder, doped, Raman)."], "structure": {"cell": {"a": 9.84, "b": 3.745, "c": 6.686, "beta": 115.1}, "sites": [["Mg", "2a", 0, 0, 0], ["Nb", "4i", 0.1821, 0, 0.6464], ["O", "4i", 0.0164, 0, 0.7088], ["O", "4i", 0.3037, 0, 0.4318], ["O", "4i", 0.348, 0, 0.9039]], "relaxed_in": "r²SCAN", "starting_structure": "a calculated one from the Alexandria database"}, "ground_state": {"method": "r²SCAN", "program": "our DFT code", "energy_above_hull_meV_per_atom": 73, "magnetic_order": "none"}, "notes_on_the_results": {"notes": ["There are imaginary modes at 9 of the 12 wavevectors that were calculated. The lowest calculated mode is 91i cm⁻¹ at Γ. It has 87% of its kinetic energy on Mg and 11% on O, and moves the atoms mostly along b. Mg moves furthest. So the crystal would distort at 0 K, unless zero-point motion prevents it. Heat can make such a structure stable, which harmonic phonons can't show.", "The sums over the modes don't count as values, since they need every mode to be real. With every imaginary mode, which is 3.0% of all, taken as a real one of the same size, the sums over the zone give a mean frequency of 376 cm⁻¹, a zero-point energy of 69.8 meV per atom, and at 298 K an entropy of 20.4 and a heat capacity of 18.6 J/(K·mol of atoms).", "The remaining notes are on the crystal's structure and ground state.", "The crystal lies 73 meV per atom above another structure of this formula, a measured one (COD 9012222) in space group Pbcn."]}, "run_times": {"this_property": ["Our DFT code, r²SCAN single point, 97 runs: from 6 s (9 atoms, 96 k-points) to 31 s (27 atoms, 32 k-points) on 4 vCPUs (AMD EPYC), summing to 29 min.", "Our DFT code, r²SCAN single point, 50 runs (54 atoms, 16 k-points): 15 to 24 s each on 16 vCPUs (AMD EPYC), summing to 15 min.", "Our DFT code, r²SCAN DFPT permittivity and Born charges with their ground state (9 atoms, 100 k-points, further k-points of its own for the field's response): 9 s on 16 vCPUs (AMD EPYC).", "phonopy, phonon spectrum and thermal properties from given force constants (9 atoms): 4 s on 4 vCPUs (AMD EPYC).", "phonopy, phonon density of states from given force constants (9 atoms): 2 s on 4 vCPUs (AMD EPYC).", "phonopy, phonon dispersion from given force constants (9 atoms): 1 s on 4 vCPUs (AMD EPYC).", "Together these used 6.0 vCPU-hours."]}}